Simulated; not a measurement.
{"formula": "MgAg6In5", "space_group": "C2/m", "property": "optical response and colour of a metal", "method": {"name": "r²SCAN", "program": "dft", "known_error": "In our tests on 21 metals, its reflectance near 633 nm missed the measured one by 4 percentage points in the median, but by 19 to 28 in copper, TiN and AuAl₂, and in an earlier test by 38 in VN."}, "notes": ["The spectrum is that of independent particles, without local fields or spin–orbit coupling. The free electrons' damping isn't calculated, but taken as 0.1 eV. The transitions between bands are smeared by 0.1 eV, and their lifetimes, which would smooth peaks and dips, are left out.", "A reflectance is a flat surface's at normal incidence, and the colour is that of its mirror reflection in daylight. They and ε are means over polarisations. The film is free-standing and has that mean ε, and the sunlight is AM1.5G. The sphere is far smaller than the wavelength, and a value for a range is a mean over photon energy.", "r²SCAN puts the filled d bands of Ag too high, so any transitions from them begin too low, in a true metal by some tenths of an eV.", "The lowest plasmon is taken as the first energy at which ε₁ rises through zero with an ε₂ under 2, or under 5 if that zero is sharp. The strongest peak of energy loss can lie far higher. Over 8 eV ε₁ often grazes zero, so the plasmon can be many eV wide, and another zero could have counted. Its energy hasn't been tested against measurement."], "values": {"unscreened_plasma_energy_of_free_electrons_eV": 7.4, "least_unscreened_plasma_energy_over_polarisations_eV": 6.48, "polarisation_of_plasmon_and_onset": "in the direction in which the crystal conducts best", "lowest_plasmon_eV": 9.2, "interband_onset_eV": null, "reflectance_percent": {"450 nm": 81, "550 nm": 82, "633 nm": 81, "650 nm": 81}, "permittivity_at_633_nm": {"ε1": -24, "ε2": 15}, "interband_ε2": {"0.5 eV": 145, "0.75 eV": 58, "1 eV": 32, "1.25 eV": 21, "1.5 eV": 18, "2 eV": 13, "3 eV": 6.1, "5 eV": 2.7}, "plasmonic_quality_−ε1/ε2_at_633_nm": 1.6, "colour_CIELAB": {"L*": 93, "a*": -1, "b*": 1, "C*": 1}, "sunlight_absorbed_by_an_opaque_piece_percent": 16, "daylight_through_a_10_nm_film_percent": 24, "width_of_hyperbolic_range_eV": 0.0, "absorption_of_a_small_sphere_in_water_um2_per_um3": {"400 to 700 nm": 9.5, "700 to 1350 nm": 2.1}, "mean_interband_ε2_from_800_to_2500_nm": 44}, "structure": {"cell": {"a": 9.602, "b": 9.236, "c": 5.585, "beta": 102.14}, "sites": [["Mg", "2a", 0, 0, 0], ["Ag", "4i", 0.2483, 0, 0.7614], ["Ag", "8j", 0.2468, 0.1638, 0.2476], ["In", "2d", 0, 0.5, 0.5], ["In", "4g", 0, 0.3301, 0], ["In", "4h", 0, 0.1652, 0.5]], "relaxed_in": "r²SCAN", "starting_structure": "a calculated one from the Alexandria database"}, "ground_state": {"method": "r²SCAN", "program": "dft", "energy_above_hull_meV_per_atom": 80, "magnetic_order": "none"}, "notes_on_the_results": {"notes": ["The free electrons' plasma energy is 7.40 eV (8.0 at 3° from c, 7.6 along b and 6.5 nearly perpendicular to the bc plane). The plasmon is given for light polarised in the direction in which the crystal conducts best. With the transitions between bands, the lowest plasmon lies at 9.20 eV, where that polarisation's ε₁ rises through zero and ε₂, with the free electrons' part, is 1.1.", "For light polarised in the direction in which the crystal conducts best, the ε₂ of the transitions between bands is already over 1 at 0.3 eV, the lowest energy that is looked at, so no onset is given. A clear window, in which it stays under 1 just above the plasmon, is looked for only where the plasmon lies under 5 eV.", "At 633 nm, by axis, ε is −30 + 9.3i along c, −30 + 11i along b and −10 + 23i perpendicular to the bc plane. Depending on the polarisation, the reflectance runs from 65 to 90%, a contrast of 25 points.", "The absorption of a small sphere of it in water has no strong, clear peak between 0.5 and 5 eV, but rises to 188 μm² per μm³ by 5 eV. The sphere's plasmon needs ε₁ near −3.5 and a small ε₂."]}, "run_times": {"this_property": ["r²SCAN single point with independent-particle optics (12 atoms, 288 k-points, 167 bands, k·p interpolation between the k-points): 94 s on 16 vCPUs (Intel Xeon)."]}}